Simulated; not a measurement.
{"formula": "C14H11LiO4", "space_group": "P-1", "property": "point defect", "of": {"defect": "C vacancy", "site": ["C", "2i", 0.0118, 0.2948, 0.7778]}, "method": {"name": "DD-RSH-CAM supercell at one k-point, with the atoms held where r²SCAN+rVV10 left them after a search in PBEsol, and corrected for its size", "program": "VASP 6.6.1, with our DFT code for the band gap and the permittivities, and pydefect 0.10.1 for the correction"}, "notes": ["VASP then ran DD-RSH-CAM on four of the defect's structures and on the perfect cell, with the atoms held. Those are the states that were stable in r²SCAN or might become so, and the hybrid hasn't tested any other charge. The valence-band top is the perfect cell's highest level, moved by r²SCAN's step from its k-point to the true top, and the gap of 6.1 eV is DD-RSH-CAM's by our DFT code. DD-RSH-CAM's share of exact exchange falls from 100% at short range to 36% at long range, which is the inverse of the crystal's electronic permittivity, and is half way between at 0.4 Å.", "Only the nearest neighbours are listed, so longer bonds may be left out.", "The remaining notes are on the crystal's structure and ground state.", "The gap in r²SCAN+rVV10 is typically 20 to 30% too narrow, by our tests."], "caution": "Some of these results are doubtful; see the notes after them.", "values": {"host_band_gap_eV": 6.14, "stable_charges": [1, 0], "further_charges_may_be_stable": true, "transition_levels": [{"charges": "+1/0", "above_valence_band_eV": 0.79, "below_conduction_band_eV": 5.35}]}, "structure": {"cell": {"a": 5.359, "b": 8.265, "c": 13.14, "alpha": 95.68, "beta": 94.6, "gamma": 95.04}, "sites": [["Li", "2i", 0.2034, 0.0586, 0.0614], ["H", "2i", 0.0467, 0.1635, 0.6307], ["H", "2i", 0.0278, 0.444, 0.9216], ["H", "2i", 0.079, 0.2206, 0.2246], ["H", "2i", 0.1387, 0.3697, 0.3989], ["H", "2i", 0.1622, 0.7743, 0.2094], ["H", "2i", 0.185, 0.6673, 0.4798], ["H", "2i", 0.3712, -0.0054, 0.2929], ["H", "2i", 0.3631, 0.4583, 0.2624], ["H", "2i", 0.4161, 0.7665, 0.0404], ["H", "2i", 0.444, 0.3235, 0.6035], ["H", "2i", 0.4291, 0.1423, 0.4672], ["C", "2i", 0.0118, 0.2948, 0.7778], ["C", "2i", 0.0292, 0.7131, 0.6241], ["C", "2i", 0.0615, 0.7977, 0.7218], ["C", "2i", 0.1288, 0.2608, 0.6884], ["C", "2i", 0.1194, 0.4173, 0.8523], ["C", "2i", 0.2119, 0.7338, 0.5559], ["C", "2i", 0.278, 0.9035, 0.7519], ["C", "2i", 0.3164, 0.9948, 0.857], ["C", "2i", 0.3533, 0.3498, 0.6732], ["C", "2i", 0.3451, 0.5057, 0.8374], ["C", "2i", 0.4277, 0.8398, 0.5855], ["C", "2i", 0.4618, 0.4717, 0.7476], ["C", "2i", 0.461, 0.9234, 0.6832], ["C", "2i", 0.4616, 0.6394, 0.9138], ["O", "2i", 0.1379, 0.9928, 0.9135], ["O", "2i", 0.3388, 0.6643, 0.9958], ["O", "2i", 0.344, 0.2774, 0.0992], ["O", "2i", 0.4673, 0.931, 0.115]], "relaxed_in": "r²SCAN+rVV10", "starting_structure": "a measured one from the Crystallography Open Database"}, "ground_state": {"method": "r²SCAN+rVV10", "program": "our DFT code", "energy_above_hull_meV_per_atom": 153, "magnetic_order": "none"}, "notes_on_the_results": {"notes": ["Charges from +2 to −2 were calculated, in a supercell of 120 atoms whose images lie 9.4 Å apart. There, at one mean-value k-point, away from Γ, VASP relaxed eleven defect structures with PBEsol, and then, with r²SCAN+rVV10, the best at each charge that the defect held. A relaxation stops, often at its first step in the second functional, once it is predicted to gain under 4 meV more in the first or 8 meV in the second, and that gain is counted. One that runs out of steps may have up to 50 meV left. The size correction (after Kumagai and Oba) uses a static permittivity of 2.6 to 4.2 by axis. Of three sites it is on the one that is lowest at a charge of 0, by 0.17 and 3.31 eV in PBEsol. Its other charges were started only there, and on another site its levels may differ. Of the 14 sites that C has, only three were calculated.", "A charge of −2 isn't counted, since its last carriers may belong to the host, and stay near the defect only in so small a cell. But it may be a real state of the defect.", "As the Fermi level rises through the gap, the defect's charge seems to go from +1 to 0, then −2. (+1/0) lies 0.79 eV above the valence-band top and 5.35 eV below the conduction-band bottom. (0/−2) isn't settled, and came out 5.91 eV above the valence-band top and 0.22 eV below the conduction-band bottom. It takes more than one electron at once, but there the charge −1 lies 0.06 eV higher, so near that a negative U isn't shown.", "Counting from the valence-band top, the study from r²SCAN+rVV10's energies, in HSE06's gap of 4.4 eV, has (+1/0) at 0.16 eV. That puts (+1/0) 4.28 eV below HSE06's conduction-band bottom. Not all of that study's levels are settled.", "At a charge of 0, one H atom nearby moves 2.4 Å, into the empty site, and then has 1 C at 1.11 Å, while one other H atom moves 1.7 Å towards the site, and 3 atoms have between them formed 1 C–H bond of 1.11 Å and 1 C–C bond of 1.49 Å. At a charge of +1, with one unpaired electron and 66% of the atoms' spin on two C, one H atom nearby moves 2.5 Å, into the empty site, and then has 1 C at 1.11 Å, while one other H atom moves 1.9 Å towards the site, and 3 atoms have between them formed 1 C–H bond of 1.11 Å and 1 C–C bond of 1.49 Å. At a charge of −2, one H atom nearby moves 2.4 Å, and then has 1 C at 1.12 Å, while one other H atom moves 1.2 Å towards the site, and 4 atoms have between them formed 1 C–H bond of 1.12 Å and 1 C–C bond of 1.39 Å.", "At a charge of −2, DD-RSH-CAM leaves a force of 1.1 eV/Å, net of any in the perfect cell, on an atom, so that state might gain up to some tenths of an eV by relaxing.", "That near the conduction-band bottom, and at so high a charge, (0/−2) may not lie in the gap at all, given the error of the correction for the cell's size.", "In the study in r²SCAN, the last hole at a charge of +1 is bound hardly more deeply, if at all, than one that traps itself in the perfect crystal, which gains perhaps 0.23 eV with its self-interaction avoided. So it may belong or pass to the host, and that charge may not be stable. In our tests on nine oxides of Zn, Cd or main-group metals, DD-RSH-CAM's gap was always wider than the measured one, by 0.7 eV on average. So this gap may be too wide, and levels may lie nearer one edge or both than is given.", "The remaining notes are on the crystal's structure and ground state.", "Its volume ends 5% smaller than in the measured structure from which it began. The calculation leaves out thermal and zero-point expansion."], "on_the_method": {"known_error": "This sort of defect wasn't checked systematically, but donors' levels deeper than 0.1 eV were 0.4 eV from measured ones on average, and anion vacancies' 0.2 eV."}}, "run_times": {"this_property": ["Our DFT code, r²SCAN DFPT permittivity and Born charges with their ground state (60 atoms, 18 k-points, further k-points of its own for the field's response): 86 s on 16 vCPUs (Intel Xeon).", "Our DFT code, RPA@r²SCAN dielectric matrix at one q-point with its ground state (60 atoms, 2 k-points, 2,397 empty bands, 100 eV screening cutoff): 4.7 min on 16 vCPUs (Intel Xeon).", "Our DFT code, DD-RSH-CAM single point (60 atoms, 12 k-points): 7.0 min on 16 vCPUs (Intel Xeon).", "Our DFT code, DD-RSH-CAM's screened stand-in single point with band energies (60 atoms, 12 k-points, bands at 2 k-points): 6.2 min on 16 vCPUs (Intel Xeon).", "Our DFT code, r²SCAN single point, 2 runs (60 atoms): 10 s (18 k-points) and 20 s (80 k-points) on 16 vCPUs (AMD EPYC).", "Our DFT code, r²SCAN single point with band energies, 3 runs (60 atoms, 18 k-points): from 10 s (bands at 15 k-points) to 23 s (bands at 88 k-points) on 16 vCPUs (AMD EPYC), summing to 52 s.", "Our DFT code, HSE06 single point with band energies (60 atoms, 12 k-points, bands at 2 k-points): 2.4 min on 16 vCPUs (AMD EPYC).", "Our DFT code, r²SCAN single point with band energies (60 atoms, 36 k-points, bands at 4 k-points): 9 s on 16 vCPUs (AMD EPYC).", "Our DFT code, r²SCAN DFPT Γ-point phonons, permittivity and Born charges with their ground state (60 atoms, 18 k-points, further k-points of its own for the field's response): 89 s on 16 vCPUs (AMD EPYC).", "pydefect, finite-size charge corrections, 14 runs: 2 to 4 s each on 4 vCPUs, summing to 34 s.", "Its runs, timed or not, include those on the perfect crystal, and the semilocal search for the defect's structures."]}}